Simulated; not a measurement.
{"formula": "CePdGa", "space_group": "Pnma", "property": "orbital make-up of the electronic states", "method": {"name": "r²SCAN, with Löwdin's projections of the states", "program": "our DFT code", "known_error": "In our tests on 61 crystals, our DFT code and VASP agreed within 0.05 eV on a centre and 1 point on a share nine times in ten, but another choice of orbitals often changes a share by 10 to 60% of itself, and typically moves a centre by 0.1 eV, or by 0.3 for an early metal's d and 0.7 for a metal's p."}, "notes": ["Our DFT code projects the states on free atoms' orbitals, made orthogonal by Löwdin's method, and our own script averages over energy, so counts and shares are approximate.", "A shell's centre is the mean energy of the middle 80% of its filled states, over all its element's atoms, and its marks are the means around their 10% and 90% points. Its count includes its share of the bonds, so a formally empty shell has one too.", "Energies are from the Fermi level, and states are counted down to −12 eV, or −17 for Ce 5d, Ga 4s and Ga 4p. A shell may have gaps between its marks, so its centre is a mean and needn't be a level. Weight in a distant band can pull a mark far out, and the centre too.", "Densities of states are of both spins, and are converged to about 5%, except beside narrow peaks and in dips. Those at the Fermi level are averaged over about 0.1 eV, so beside a steep edge they take in its tail.", "The rest of the states lies in shells that aren't named, such as most elements' outer s, or in no orbital, as between the atoms. Most metals' empty p shells aren't projected on, so their neighbours' counts and shares take in part of that weight.", "The d shell of Ce is wide enough to take in part of the neighbours' states, so its weight in the filled states and at the Fermi level can be too high.", "These states are calculated without spin–orbit coupling, which would split Ce 4f.", "The remaining notes are on the crystal's structure and ground state.", "r²SCAN leaves the 4f electron of trivalent Ce at the Fermi level, which can make an insulator a metal. A partly filled 4f shell has several states in r²SCAN, and a calculation can end in one that is up to 0.1 eV per atom above the lowest.", "r²SCAN can give a metal moments that are too large, or that the real one lacks, and can choose the wrong order."], "caution": "The crystal's structure or ground state is in some doubt; see the notes after the results.", "values": {"filled_shells": {"Ce 5d": {"electrons_per_atom": 2.2, "centre_eV": -2.48, "lower_mark_eV": -6.1, "upper_mark_eV": -0.4}, "Ce 4f": {"electrons_per_atom": 1.2, "centre_eV": -0.33, "lower_mark_eV": -1.8, "upper_mark_eV": -0.1}, "Pd 4d": {"electrons_per_atom": 9.2, "centre_eV": -3.55, "lower_mark_eV": -4.4, "upper_mark_eV": -2.5}, "Ga 4s": {"electrons_per_atom": 1.2, "centre_eV": -6.36, "lower_mark_eV": -7.6, "upper_mark_eV": -2.1}, "Ga 4p": {"electrons_per_atom": 2.0, "centre_eV": -2.25, "lower_mark_eV": -4.4, "upper_mark_eV": -0.4}}, "states_at_the_fermi_level_per_eV_per_atom": 0.66, "mean_states_per_eV_per_atom_in_ranges_from_the_fermi_level": {"−1.5 to 0 eV": 0.75, "−0.3 to 0 eV": 1.21, "0 to 0.3 eV": 0.79, "0 to 1.5 eV": 1.73}, "shares_at_the_fermi_level_percent": {"Ce 4f": 38, "Ce 5d": 26, "Ga 4p": 22, "Pd 4d": 6, "Ga 4s": 2, "the rest": 6}, "states_at_the_fermi_level_per_eV_per_atom_of_its_element": {"Ce 5d": 0.51, "Ce 4f": 0.76, "Pd 4d": 0.11, "Ga 4s": 0.036, "Ga 4p": 0.43}}, "structure": {"cell": {"a": 7.137, "b": 4.573, "c": 7.702}, "sites": [["Ce", "4c", 0.0254, 0.25, 0.1995], ["Pd", "4c", 0.2847, 0.25, 0.9064], ["Ga", "4c", 0.1706, 0.25, 0.5785]], "relaxed_in": "r²SCAN", "starting_structure": "a calculated one from the Materials Project"}, "ground_state": {"method": "r²SCAN", "program": "our DFT code", "energy_above_hull_meV_per_atom": 0, "magnetic_order": "ferromagnetic", "kind_of_order_is_decided_in_this_method": false}, "notes_on_the_results": {"notes": ["Within 1.5 eV of the Fermi level the density of states, per eV and atom and averaged over about 0.1 eV, is highest (4.95) at the upper end of that range. Within 1.5 eV of the Fermi level it is lowest (0.30) at −1.45 eV.", "The remaining notes are on the crystal's structure and ground state.", "Learned potentials relaxed some other structures of this formula and put them higher, and DFT didn't calculate them, so one may still be lower.", "The magnetic order is undecided, since the lowest states are too close to rank with confidence."]}, "run_times": {"this_property": ["Our DFT code, r²SCAN single point with density of states (12 atoms, 200 k-points, 1,134-point k-mesh for the density of states, spin-polarised): 1.8 min on 16 vCPUs (AMD EPYC)."]}}